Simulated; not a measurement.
{"formula": "BaSrF4", "space_group": "P4/mmm", "property": "refractive index and optical absorption", "method": {"name": "r²SCAN by independent particles, moved to HSE06's gap, without excitons, local fields, phonons or spin–orbit coupling", "program": "dft", "known_error": "In our tests on 54 crystals with direct gaps over 1.2 eV, it missed the refractive index measured below the gap by 3% on average, while Abbe numbers were about a quarter too high, and absorption near the edge was often only half the measured."}, "notes": ["The onsets rest on HSE06's gap, which is too narrow in such halides, and leave out excitons, which lower a real edge and so take back part of that error. In our tests on five, that gap lay from 1.5 eV under the measured edge of absorption to 0.3 above it.", "The remaining notes are on the crystal's structure and ground state.", "The gap of a halide in r²SCAN is typically 25 to 35% too narrow, by our tests."], "values": {"refractive_index_at_long_wavelengths": 1.48, "electronic_permittivity": 2.2, "refractive_index_at_589_nm": 1.49, "birefringence_at_long_wavelengths": 0.002, "birefringence_at_589_nm": 0.002, "abbe_number": 97, "onset_of_direct_absorption_at_1_per_μm_eV": 8.76, "onset_above_band_gap_eV": 0.23, "onset_of_direct_absorption_at_10_per_μm_eV": 9.83, "direct_absorption_at_589_nm_per_μm": 0, "efficiency_of_an_ideal_solar_cell_0.5_μm_thick_by_direct_absorption_percent": 0.0}, "structure": {"cell": {"a": 4.224, "c": 6.039}, "sites": [["Ba", "1a", 0, 0, 0], ["Sr", "1d", 0.5, 0.5, 0.5], ["F", "4i", 0, 0.5, 0.2649]], "relaxed_in": "r²SCAN", "starting_structure": "a calculated one from the Open Quantum Materials Database"}, "ground_state": {"method": "r²SCAN", "program": "dft", "energy_above_hull_meV_per_atom": 17, "magnetic_order": "none"}, "notes_on_the_results": {"notes": ["Every transition is moved up by 1.41 eV, which makes the least direct gap 8.75 eV, as in HSE06. The band gap in HSE06 is 8.53 eV, and without phonons nothing is absorbed between the two.", "The transition across r²SCAN's least direct gap, at Γ, is allowed: its Kane energy 2|p|²/m is 4.58 eV, as a mean over polarisations (4.2 across c and 5.4 along c). That is summed over the 4 transitions within about 0.03 eV of the lowest.", "The polarisations' onsets lie close together: their spread, from where one reaches 1 per μm to where all do, is 0.02 eV.", "Up to 16 eV, the mean ε₂, smoothed by 0.1 eV, has peaks of 1.5 at 11.0 eV, 4.1 at 12.5 eV and 2.2 at 14.8 eV."]}, "run_times": {"this_property": ["HSE06 single point with band energies (6 atoms, 75 k-points, bands at 6 k-points): 10 s on 16 vCPUs (AMD EPYC).", "r²SCAN single point with independent-particle optics (6 atoms, 150 k-points, 75-point k-mesh for the optics, 60 bands, k·p interpolation between the k-points): 26 s on 4 vCPUs (AMD EPYC).", "r²SCAN single point with independent-particle optics (6 atoms, 150 k-points, 1 k-point for the optics, 27 empty bands): 6 s on 4 vCPUs (AMD EPYC).", "Together these used 4.8 vCPU-minutes."]}}